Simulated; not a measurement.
{"fragment": "AlI3", "formula": "AlI3", "covered_by": "Cl*, 7 in the cell, or 7.5 a nm²", "face": "NiAl(110)", "about": "Part of a network of reactions for the thermal atomic layer deposition of NiAl on itself. The slab was cut from the crystal at rev-vdW-DF2's lattice (a = 2.881 Å), and is 6.2 Å thick, with its lowest 50% of atoms held and Al and Ni outermost. In rev-vdW-DF2 it had the lowest surface energy of 8 endings of 5 low-index faces that aren't polar, each in its smallest cell, at chemical potentials midway between those of the film's equilibria with its two neighbouring solids. In rev-vdW-DF2's tests of this slab with Cl, CO and an adatom, a finer k-mesh than the energies' moved an energy of adsorption by up to 0.02 eV (1.2%), a wider cell (where the site was the same) by 0.01 eV (1.1%), and more held layers by 0.04 eV (2.9%), where the percentages are of those energies' mean size.", "method": "Plane-wave PAW DFT in our DFT code. rev-vdW-DF2 made the structures and vibrations, from starts that learned potentials proposed, and r²SCAN+rVV10, optB88-vdW and RPBE are single points on those structures. optB88-vdW is close kin to rev-vdW-DF2, so their agreement shows little. RPBE has no dispersion, so it binds large fragments too weakly, to the slab and to each other. A star marks what is adsorbed. Energies are electronic, with no zero-point energy unless they say so. PET-MAD ran with D3 dispersion. The slab is Al32Ni32, with its lowest 32 atoms held, in a cell of 0.94 nm² by 27.5 Å, with a dipole correction. Its k-mesh is 2×2 shifted for structures and 3×3 for energies, which are extrapolated from a Gaussian smearing of 0.2 eV. Each energy had a search for lower electronic states. rev-vdW-DF2's also tested for a magnet, and the other methods have spin only where it found one. In a bond or a structure the slab's atoms are marked (s) and the layer's (l), and z is from the slab's highest atom under the layer alone. Atoms count as bonded within 1.22 times the sum of their covalent radii plus 0.1 Å, and hollows of different stacking aren't told apart. Wavenumbers are with the slab held still, so by the reduced mass the stretch of a bond to one of its atoms is too low, by up to about half where that atom is much the lighter. The layer is held still too, so the stretch of a heavy atom's bond to one of its light atoms can be several times too low. The layer's copies are spectators, and whatever the equation names is added to them. Every structure has that same count, which stay whole on the slab but are arranged anew, and its energy is taken against the layer alone, as its own search arranged it, which needn't be the lowest way. What is added can squeeze the spectators into the rest of a small cell, which can cost more than on a wide face at this coverage. Only a metal atom that is added, bare or in a complex, may bond to spectators, and not if one of its ligands is their like. Any other bond to one counts as another species, and so as another step. Whether such a layer would form, or last at a process's temperature, isn't tested here.", "the_layer_alone_in_rev-vdW-DF2": {"copies_by_their_bonds": {"Cl to 2 Al and 1 Ni": 7}}, "known_errors": ["Against 9 binding energies of H, O and small molecules on Ru, Rh and Ir, derived from measurements, the mean absolute error was 0.33 eV (29% of the mean size) in rev-vdW-DF2, 0.49 (43%) in r²SCAN+rVV10, 0.33 (29%) in optB88-vdW and 0.29 (25%) in RPBE. In rev-vdW-DF2, all of them were too strong. RPBE's error is mostly that of NH₃ and two alkanes, which it binds too weakly or not at all. In rev-vdW-DF2, 7 differences between them of over 0.2 eV (0.61 on average) were 25% off, and 100% had the right sign. So rev-vdW-DF2 missed our pass mark (0.2 eV and 25%, with differences under 50% off and 85% right in sign). Trends between faces are barely tested. No measured case had a halogen, a precursor or a large ligand, or was on Mo or a compound.", "In all 26 whole reactions that were checked against tabulated enthalpies (of metal halides, carbonyls and RuO₄), all four methods put the way from the gaseous precursor to the film too far uphill, by a mean 1.6 to 1.9 eV a molecule (47% to 57% of the mean size). Their spread doesn't show this error, and how it's shared among the steps is unknown.", "That check is of clean faces. Among spectators only two values were checked, water's binding among O on Ru and CO's barrier to burning among O on Rh (with 0.44 of a layer, against the measured 0.5), and the mean absolute error was 0.18 eV (20% of the mean size) in rev-vdW-DF2, 0.33 (37%) in r²SCAN+rVV10, 0.18 (21%) in optB88-vdW and 0.27 (30%) in RPBE. These are too few for a pass.", "A lower arrangement may exist. A fragment that is no step's reactant has seldom had such a start.", "Of 161 random states and tops on covered faces, a search twice as long from another seed found one lower by over 0.1 eV for 29 (18%), by 1.12 eV at most, and only a higher one for 25. It found one for 1 of the 2 that had none.", "In 14 random cases with no spin in the narrower cells, VASP's r²SCAN+rVV10 gave the saddles' heights over their two ends within 0.008 eV of this program's on average (1.0% of their mean size), and 0.04 eV at worst."], "search": "The learned potential PET-MAD relaxed 56 starts, and then 48 changes to the lowest. The starts brought the free molecule down onto the layer or into a hole in it, or took its poses from the clean face, so a lower form may lie behind a barrier. Some were set aside, as it broke up (5 starts); a spectator rose out of contact with the slab (3 starts). Another learned potential relaxed the lowest again. DFT relaxed 6 of the proposed structures.", "reaction": "AlI3(g) → AlI3*", "its_energy_eV": {"covered": {"rev-vdW-DF2": -1.2, "r²SCAN+rVV10": -1.35, "optB88-vdW": -1.31, "RPBE": 0.07, "range": "1.42 eV, 145% of their mean size (0.15 eV without RPBE)", "signs": "differ, but only by RPBE's"}, "clean": {"rev-vdW-DF2": -2.06, "r²SCAN+rVV10": -2.22, "optB88-vdW": -2.06, "RPBE": -0.83}}, "rise_from_the_clean_face_eV": {"rev-vdW-DF2": 0.86, "r²SCAN+rVV10": 0.86, "optB88-vdW": 0.75, "RPBE": 0.9, "range": "0.15 eV, 18% of their mean size (0.11 eV without RPBE)", "signs": "agree"}, "in_rev-vdW-DF2": {"bonded": "I to 1 Al and 1 Ni; Al to a spectator's Cl", "bonded_on_the_clean_face": "Al to 2 Al and 1 Ni; I to 1 Al (×2); I to 1 Ni", "bonds_to_the_slab_Å": {"I4–Ni(s)": [2.75], "I4–Al(s)": [3.25]}, "own_bonds_Å": {"Al1–I2": 2.5, "Al1–I3": 2.49, "Al1–I4": 2.67}, "bader_charge_e": 0.28, "bader_charges_e": {"Al1": 2.13, "I2": -0.67, "I3": -0.67, "I4": -0.51}, "work_function_eV": {"the_layer_alone": 5.04, "with_it": 5.55}, "wavenumbers_cm-1": "19 23 27 48 51 65 74 85 129 257 348 386", "to_the_nearest_spectators_Å": ["Al1–Cl(l) 2.23", "I4–Cl(l) 3.51", "I4–Cl(l) 3.64"], "structure_Å": "Al1 0.00 0.00 3.98; I2 2.05 -0.73 5.20; I3 -2.08 0.37 5.30; I4 0.52 2.17 2.52; Al(s) 0.10 4.03 -0.10; Ni(s) 0.89 1.67 -0.15; Cl(l) -0.38 -1.35 2.25; Cl(l) 3.69 3.47 1.76; Cl(l) 0.09 5.70 1.72"}, "notes": ["AlI3* is bound differently on the clean face (Al to 2 Al and 1 Ni; I to 1 Al (×2); I to 1 Ni), so the two faces' values are of unlike states."], "doubts": ["Some of these results are doubtful; see the notes after them."], "notes_on_the_results": {"doubts": ["On PET-MAD 8 of 56 starts of AlI3* broke up, so it may split where it reaches the slab, as most of those starts put it in a ready hole in the layer. Its state is only the lowest that stayed whole.", "On PET-MAD 35 of 112 starts of AlI3* on the clean face broke up, so it may split as it lands. Its state is only the lowest that stayed whole."]}, "run_times": ["a search for a fragment's layers with the learned potential PET-MAD (80 atoms): 1,263 s on 16 vCPUs (AMD EPYC).", "anneals by molecular dynamics, and relaxations with a learned potential, and not DFT (71 atoms): 109 s on one shared H100.", "relaxations with a learned potential, and not DFT, 2 runs (71 to 75 atoms): 2 s each on one shared H100.", "rev-vdW-DF2 relaxation of a slab in our DFT code, 11 runs (71 to 75 atoms): 41 to 139 s each on 16 vCPUs (AMD EPYC).", "rev-vdW-DF2 single point on a slab in our DFT code, with a search for lower electronic states, 8 runs (71 to 75 atoms): 23 to 391 s each on 16 vCPUs (AMD EPYC, Intel Xeon).", "a search for a fragment's poses with the learned potential PET-MAD (68 atoms): 404 s on 16 vCPUs (AMD EPYC).", "a search for a fragment's poses among spectators with the learned potential PET-MAD (75 atoms): 532 s on 16 vCPUs (Intel Xeon).", "r²SCAN+rVV10 single point on a slab in our DFT code, with a search for lower electronic states, 4 runs (71 to 75 atoms): 117 to 326 s each on 16 vCPUs (AMD EPYC, Intel Xeon).", "optB88-vdW single point on a slab in our DFT code, with a search for lower electronic states, 4 runs (71 to 75 atoms): 43 to 92 s each on 16 vCPUs (AMD EPYC, Intel Xeon).", "RPBE single point on a slab in our DFT code, with a search for lower electronic states, 4 runs (71 to 75 atoms): 24 to 153 s each on 16 vCPUs (AMD EPYC, Intel Xeon).", "rev-vdW-DF2 force constants of an adsorbate by finite differences in our DFT code (75 atoms): 506 s on 16 vCPUs (Intel Xeon).", "rev-vdW-DF2 relaxation with a molecule's height held in our DFT code, with the learned potential PET-MAD choosing the steps, 2 runs (75 atoms): 73 to 243 s each on 16 vCPUs (AMD EPYC, Intel Xeon)."]}